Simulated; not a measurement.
{"formula": "SnF4", "space_group": "I4/mmm", "property": "point defect", "of": {"defect": "F vacancy", "site": ["F", "4e", 0, 0, 0.2462]}, "method": {"name": "HSE06 supercell at one k-point, with the atoms held where r²SCAN+rVV10 left them after a search in PBEsol, and corrected for its size", "program": "VASP 6.6.1, with our DFT code for the band gap and the permittivities, and pydefect 0.10.1 for the correction", "known_error": "Seven anion vacancies' levels were 0.5 eV from measured ones on average."}, "notes": ["VASP then ran HSE06 on three of the defect's structures and on the perfect cell, with the atoms held. Those are the states that were stable in r²SCAN or might become so, and the hybrid hasn't tested any other charge. The valence-band top is the perfect cell's highest level, moved by r²SCAN's step from its k-point to the true top, and the gap of 5.7 eV is HSE06's by our DFT code. These values leave out spin–orbit coupling, which hardly changes the ground state's gap.", "The remaining notes are on the crystal's structure and ground state.", "The gap of a halide in r²SCAN+rVV10 is typically 25 to 35% too narrow, by our tests."], "caution": "Some of these results are doubtful; see the notes after them.", "values": {"host_band_gap_eV": 5.67, "stable_charges": [1, 0, -1], "transition_levels": [{"charges": "+1/0", "above_valence_band_eV": 4.43, "below_conduction_band_eV": 1.24}, {"charges": "0/-1", "above_valence_band_eV": 4.58, "below_conduction_band_eV": 1.09}]}, "structure": {"cell": {"a": 4.062, "c": 7.67}, "sites": [["Sn", "2a", 0, 0, 0], ["F", "4c", 0, 0.5, 0], ["F", "4e", 0, 0, 0.2462]], "relaxed_in": "r²SCAN+rVV10", "starting_structure": "a measured one from the Crystallography Open Database"}, "ground_state": {"method": "r²SCAN+rVV10", "program": "our DFT code", "energy_above_hull_meV_per_atom": 0, "magnetic_order": "none"}, "notes_on_the_results": {"notes": ["Charges from +1 to −1 were calculated, in a supercell of 80 atoms whose images lie 11.2 Å apart. There, at one mean-value k-point, away from Γ, VASP relaxed six defect structures with PBEsol, and then, with r²SCAN+rVV10, the best at each charge that the defect held. A relaxation stops, often at its first step in the second functional, once it is predicted to gain under 4 meV more in the first or 8 meV in the second, and that gain is counted. One that runs out of steps may have up to 50 meV left. The size correction (after Kumagai and Oba) uses a static permittivity of 4.0 to 10.5 by axis. Of two sites it is on the one that is lowest at a charge of +1, by 0.98 eV in PBEsol. Its other charges were started only there, and on another site its levels may differ.", "As the Fermi level rises through the gap, the defect's charge goes from +1 to 0, then −1. (+1/0) lies 4.43 eV above the valence-band top and 1.24 eV below the conduction-band bottom. (0/−1) lies 4.58 eV above the valence-band top and 1.09 eV below the conduction-band bottom.", "Counting from the valence-band top, the study from r²SCAN+rVV10's energies, in the same gap, has (+1/0) at 4.39 eV; (0/−1) at 4.59 eV.", "At a charge of +1, its nearest Sn (at first 1.89 Å away) moves about 0.65 Å outwards. At a charge of 0, with one unpaired electron and 53% of the atoms' spin on one Sn, its nearest Sn (at first 1.89 Å away) moves about 0.6 Å outwards. At a charge of −1, its nearest Sn (at first 1.89 Å away) moves about 0.4 Å inwards.", "The charge 0 is stable by only 0.08 eV, which is within this method's error, so it may not be stable at all. HSE06 often makes so wide a gap too narrow, by a few tenths of an eV or, in the widest, by over 2 eV, so levels may lie further from one edge or both than is given, and one just inside the true gap may be missed.", "The remaining notes are on the crystal's structure and ground state.", "Learned potentials relaxed some other structures of this formula and put them higher, and DFT didn't calculate them, so one may still be lower."]}, "run_times": {"this_property": ["Our DFT code, r²SCAN single point, 2 runs (5 atoms): 4 s (128 k-points) and 6 s (600 k-points) on 4 vCPUs (AMD EPYC).", "Our DFT code, r²SCAN single point with band energies, 3 runs (5 atoms): from 4 s (7×7×7 k-mesh, bands at 4 k-points) to 7 s (128 k-points, bands at 90 k-points) on 4 vCPUs (AMD EPYC), summing to 16 s.", "Our DFT code, HSE06 single point with band energies (5 atoms, 75 k-points, bands at 1 k-point): 8 s on 16 vCPUs (AMD EPYC).", "Our DFT code, r²SCAN DFPT Γ-point phonons, permittivity and Born charges with their ground state (5 atoms, 128 k-points, further k-points of its own for the field's response): 15 s on 4 vCPUs (AMD EPYC).", "pydefect, finite-size charge corrections, 7 runs: 2 to 3 s each on 4 vCPUs, summing to 19 s.", "Its runs, timed or not, include those on the perfect crystal, and the semilocal search for the defect's structures."]}}